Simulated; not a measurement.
{"formula": "YRu4Sn6", "space_group": "I-42m", "property": "electron–phonon coupling and superconductivity", "method": {"name": "Harmonic phonons and their coupling to the electrons by linear response in r²SCAN, without spin–orbit coupling, and then the isotropic Eliashberg equations, with an assumed μ* of 0.13, the conventional value (arXiv:cond-mat/9604124), which we take at the phonons' root mean square energy", "program": "dft", "known_error": "In our tests on 39 superconductors it gave 0.3 to 5.5 times the measured transition temperature, and typically 1.3 times, on 20 its λ was typically 1.5 times the value inferred from experiment, and a few metals that hardly superconduct, or don't, got transitions of up to 12 K."}, "notes": ["The mesh of phonons stands for a supercell 14 Å wide. The electrons' smearing of 0.4 eV, with which the phonons were calculated, can hide a weak charge-density wave. For the sums over the Fermi surface, the phonons and their coupling were interpolated onto a much denser mesh.", "Our own script gets the gap at 0 K, which is Δ and not 2Δ, from the isotropic transition by Mitrović's fit, the coherence length from that gap, and the penetration depth from λ and the plasma energy, as means over directions for a crystal without defects."], "caution": "Some of these results are doubtful; see the notes after them.", "structure": {"cell": {"a": 6.865, "c": 9.802}, "sites": [["Y", "2a", 0, 0, 0], ["Ru", "8i", 0.1743, 0.1743, 0.4227], ["Sn", "4c", 0, 0.5, 0], ["Sn", "8i", 0.1743, 0.1743, 0.7063]], "relaxed_in": "r²SCAN", "starting_structure": "a calculated one from the Materials Project"}, "values": {"electron_phonon_coupling_lambda": 0.47, "lambda_by_the_element_that_moves": {"Y": 0.07, "Ru": 0.14, "Sn": 0.26}, "three_lowest_branches_share_of_lambda_percent": 17, "most_strongly_coupled_share_of_the_zone_that_gives_half_of_lambda_percent": 45, "superconducting_temperature_K": 0.72, "superconducting_temperature_at_other_mu_star_K": {"0.10": 1.3, "0.16": 0.34}, "superconducting_temperature_anisotropic_K": 0.75, "superconducting_temperature_by_mcmillans_formula_K": 0.83, "superconducting_temperature_by_allen_and_dynes_formula_K": 0.84, "superconducting_gap_meV": 0.11, "london_penetration_depth_nm": 160, "coherence_length_nm": 220, "sommerfeld_coefficient_with_phonon_enhancement_mJ_per_K2_per_mol_of_formula_units": 25, "states_of_both_spins_at_fermi_level_per_eV_per_atom": 0.65, "plasma_energy_eV": 1.5, "root_mean_square_fermi_speed_1e6_m_per_s": 0.17, "coupling_weighted_logarithmic_mean_phonon_energy_meV": 13, "coupling_weighted_root_mean_square_phonon_energy_meV": 16, "lambda_times_mean_square_phonon_energy_meV2": 120, "phonon_energy_below_which_half_of_lambda_lies_meV": 13, "highest_phonon_energy_meV": 34}, "ground_state": {"method": "r²SCAN", "program": "dft", "energy_above_hull_meV_per_atom": 0, "magnetic_order": "none"}, "notes_on_the_results": {"notes": ["The anisotropic transition temperature is from equations that let the gap vary over the Fermi surface, and follow the density of states away from the Fermi level. At a quarter of that temperature, the middle 90% of the states at the Fermi level have gaps of 0.099 to 0.130 meV, a spread of 27% of their mean. With a transition under 1 K, that spread is unsure, and isn't among the values.", "With an eighth of the points on the mesh for the Fermi surface, λ comes out within 1%, and the transition within 0.1 K. The full mesh's density of states is within 3% of the converged one. The phonons' own mesh wasn't refined."]}, "run_times": {"this_property": ["r²SCAN single point, 2 runs (11 atoms): 11 s (75 k-points) and 37 s (7×7×7 k-mesh) on 4 vCPUs (Intel Xeon).", "r²SCAN relaxation (11 atoms, 200 k-points, 2 steps): 7 s on 16 vCPUs (AMD EPYC).", "r²SCAN DFPT electron–phonon coupling with its ground state, Boltzmann resistivity and Eliashberg equations (11 atoms, 4×4×4 k-mesh, 2×2×2 q-mesh, 12×12×12 fine k- and q-mesh): 18 min on 60 vCPUs (Intel Xeon).", "Together these used 18 vCPU-hours."]}}